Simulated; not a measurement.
{"formula": "SrPt2ZnGa", "space_group": "I-4m2", "property": "plasma frequency and Fermi velocity", "method": {"name": "r²SCAN", "program": "The DFT code and BoltzTraP2 26.3.1", "known_error": "In our tests on 28 metals, its plasma frequencies missed the measured ones by 13% in the median and were mostly too high, most of all in the magnets Fe and FeSn, at 1.7 and 2.6 times the measured."}, "notes": ["BoltzTraP2 interpolated the bands from 187 irreducible k-points. The sums over the Fermi surface are at 300 K, without spin–orbit coupling. The plasma frequency is Drude's, unscreened. All electrons are taken to have one mean free path λ, which isn't calculated. Correlations that make electrons heavier are left out."], "values": {"plasma_frequency_eV": 5.52, "rms_fermi_velocity_1e5_m_per_s": 7.57, "resistivity_times_mean_free_path_1e-16_ohm_m2": 13.1, "lowest_plasma_frequency_eV": 5.11, "highest_plasma_frequency_eV": 5.71, "resistivity_times_mean_free_path_along_best_axis_1e-16_ohm_m2": 12.1, "resistivity_times_mean_free_path_along_worst_axis_1e-16_ohm_m2": 15.7}, "structure": {"cell": {"a": 4.259, "c": 10.969}, "sites": [["Sr", "2a", 0, 0, 0], ["Pt", "4e", 0, 0, 0.3773], ["Zn", "2c", 0, 0.5, 0.25], ["Ga", "2d", 0, 0.5, 0.75]], "relaxed_in": "r²SCAN", "starting_structure": "a calculated one from the Alexandria database"}, "ground_state": {"method": "r²SCAN", "program": "dft", "energy_above_hull_meV_per_atom": 28, "magnetic_order": "none"}, "notes_on_the_results": {"notes": ["The plasma frequency is 5.71 eV in the ab plane and 5.11 along c, with a root mean square of 5.52. On their own k-mesh, these sums have 0.40 states per eV and atom at the Fermi level.", "The resistivity times λ is 12.1 × 10⁻¹⁶ Ω m² in the ab plane and 15.7 along c, with a harmonic mean of 13.1."]}, "run_times": {"this_property": ["r²SCAN single point with band energies, 3 runs (5 atoms, 512 k-points): from 18 s (bands at 89 k-points) to 38 s (bands at 320 k-points) on 4 vCPUs (AMD EPYC), summing to 83 s.", "BoltzTraP2, band interpolation and Boltzmann transport, 2 runs (5 atoms, 5 bands): 11 s (89 irreducible k-points) and 11 s (187 irreducible k-points) on 4 vCPUs (AMD EPYC).", "Together these used 7.0 vCPU-minutes."]}}